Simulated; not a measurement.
{"formula": "C4H4Li2O6", "space_group": "P2_1/c", "property": "relaxed structure and formation energy", "method": {"name": "r²SCAN+rVV10", "program": "dft", "known_error": "On molecular and organic crystals with hydrogen in our tests, none with a Hubbard U, it put 14 formation energies 0.1 eV per atom below their measured enthalpies, and made volumes 5% too small, on average. Its competing phases and elements may have used any of our builds. Put on one zero, their energies agreed within 0.13 meV per atom in nine of ten, but about one magnetic run in fifty ended in another state."}, "notes": ["The hull is built from a list of measured and predicted phases of these elements, in the same method. Most of those were relaxed by a learned potential and then loosely by DFT, which in a few left the potential's cell as it was.", "The formation energy leaves out zero-point energy, which matters with so much hydrogen.", "An organic compound can lie far above the hull and still keep, since its bonds change only over high barriers.", "The groups are judged by their atoms' distances, and leave out bonds to metals.", "A label such as Li1 counts that element's sites, in the structure's order.", "The formation energy is relative to bcc Li, H₂ molecules, graphite and O₂ molecules.", "Another structure of this formula may hold other molecules, as an isomer does, and then isn't a form of the same compound.", "The gap in r²SCAN+rVV10 is typically 20 to 30% too narrow, by our tests."], "values": {"formation_energy_eV_per_atom": -1.176, "energy_above_hull_meV_per_atom": 128, "cohesive_energy_eV_per_atom": 4.96, "band_gap_eV": 4.9, "gap_is_direct": true, "least_direct_gap_eV": 4.9, "density_g_per_cm3": 1.95, "volume_Å3_per_atom": 8.63, "magnetic_order": "none", "covalent_groups_of_non_metals_per_formula_unit": {"C4H4O6": 1}, "dimensions_of_bonding": 3, "is_polar": false, "nearest_neighbours_Å": {"H–O": 0.97, "H–C": 1.09, "C–O": 1.25, "Li–O": 1.9}, "neighbours": {"Li1": "4 O at 1.91 to 2.00 Å [LiO₄, with angles of 97 to 128°]", "Li2": "4 O (1 at 1.90, 2 at 1.92 and 1 at 1.96 Å) [LiO₄ tetrahedron, angles 102 to 117°]", "H1 and H3": "1 C at 1.09 Å", "H2": "1 O at 0.97 Å, facing 1 O at 2.08 Å (O–H···O 112°)", "H4": "1 O at 0.99 Å, facing 1 O at 1.68 Å (O–H···O 170°)", "C1 and C4": "2 O at 1.25 to 1.27 Å (124 to 125° apart) and 1 C at 1.52 to 1.53 Å", "C2 and C3": "1 H at 1.09 Å, 1 O at 1.41 to 1.42 Å and 2 C at 1.52 to 1.54 Å", "O1 and O6": "1 C at 1.26 to 1.27 Å and 2 Li at 1.92 to 1.98 Å", "O2 and O5": "1 C at 1.25 to 1.26 Å and 1 Li at 1.90 to 1.91 Å", "O3 and O4": "1 H at 0.97 to 0.99 Å, 1 C at 1.41 to 1.42 Å and 1 Li at 1.92 to 2.00 Å"}, "shortest_distances_of_other_pairs_Å": {"Li–Li": 2.97}, "lowest_mixture_of_other_formulas": [{"formula": "LiHCO3", "space_group": "P-1", "share_of_atoms": 0.375, "formation_energy_eV_per_atom": -1.654, "structure_is_by_analogy": true}, {"formula": "H2O", "space_group": "R-3", "share_of_atoms": 0.281, "formation_energy_eV_per_atom": -1.067, "structure_is_from": "the Materials Project"}, {"formula": "Li2CO3", "space_group": "C2/c", "share_of_atoms": 0.188, "formation_energy_eV_per_atom": -2.05, "structure_is_from": "the Materials Project"}, {"formula": "C", "share_of_atoms": 0.156}], "energy_above_that_mixture_meV_per_atom": 128}, "measured": ["Measured at 120 K: a = 12.081 Å, b = 4.970 Å, c = 9.447 Å and β = 91.24° (Crystal Growth & Design, 2013; COD 4508051). The relaxed volume is 2.6% smaller. In the measured cell, the relaxed fractional coordinates put every atom but H within 0.13 Å of its measured place, and every H within 0.19 Å. A measured place of H is often rough, above all where it was found with X-rays, which hardly see H and put it too near the atom that it is bonded to.", "Measured: volume 8.86 Å³/atom (120 K, diffraction)."], "structure": {"cell": {"a": 12.058, "b": 4.973, "c": 9.207, "beta": 90.51}, "sites": [["Li", "4e", 0.0541, 0.0633, 0.3029], ["Li", "4e", 0.427, 0.692, 0.2565], ["H", "4e", 0.15, 0.2178, 0.5498], ["H", "4e", 0.1633, 0.7456, 0.651], ["H", "4e", 0.3, 0.2253, 0.8842], ["H", "4e", 0.338, 0.6971, 1.0014], ["C", "4e", 0.1067, 0.5711, 0.4241], ["C", "4e", 0.1794, 0.0766, 0.0344], ["C", "4e", 0.2987, 0.0854, 0.9759], ["C", "4e", 0.3729, 0.1983, 0.0969], ["O", "4e", 0.079, 0.0517, 0.8088], ["O", "4e", 0.0812, 0.6922, 0.9544], ["O", "4e", 0.1761, 0.5557, 0.671], ["O", "4e", 0.3325, 0.6673, 0.4233], ["O", "4e", 0.3659, 0.0524, 0.6194], ["O", "4e", 0.4332, 0.0416, 0.1697]], "relaxed_in": "r²SCAN+rVV10", "before_relaxation": {"source": "a measured one from the Crystallography Open Database", "space_group": "P2_1/c", "cell": {"a": 12.081, "b": 4.97, "c": 9.447, "beta": 91.24}, "sites": [["Li", "4e", 0.0598, 0.0561, 0.2928], ["Li", "4e", 0.4253, 0.6902, 0.2589], ["H", "4e", 0.1528, 0.2413, 0.5421], ["H", "4e", 0.17, 0.729, 0.641], ["H", "4e", 0.3004, 0.2176, 0.8994], ["H", "4e", 0.342, 0.729, 0.993], ["C", "4e", 0.1082, 0.5701, 0.4189], ["C", "4e", 0.1807, 0.0752, 0.0298], ["C", "4e", 0.2989, 0.0879, 0.9775], ["C", "4e", 0.3722, 0.2014, 0.1004], ["O", "4e", 0.0788, 0.0617, 0.8088], ["O", "4e", 0.0839, 0.6931, 0.9438], ["O", "4e", 0.1771, 0.5627, 0.6621], ["O", "4e", 0.3354, 0.6625, 0.4251], ["O", "4e", 0.3656, 0.0524, 0.6206], ["O", "4e", 0.4312, 0.0436, 0.1729]]}}, "notes_on_the_results": {"notes": ["DFT reaches this structure both by itself and after a learned potential has taken the relaxation's first steps. No distortion of lower symmetry was looked for, except any that an order of spins or orbitals brings, so the crystal may be unstable against one.", "Through its 4 O, each Li shares corners with 2 Li (Li–O–Li 98 to 104°). That count leaves out C.", "Another structure of this formula, a measured one (COD 4508050) in space group Cc, is level with the crystal, and its volume is about 4% larger.", "No moments survive from a start with parallel spins.", "The band gap is direct, at the zone-boundary point k = (0.5, 0, 0). Here k is in the reciprocal axes of the conventional cell."]}, "run_times": {"relaxation_and_ground_state": ["The learned potential PET-MAD, first guess at the structure, which DFT may not use (64 atoms): 32 s on 4 vCPUs (AMD EPYC).", "r²SCAN+rVV10 single point, 3 runs (64 atoms): from 8 s (16 k-points, spin-polarised) to 29 s (72 k-points) on 16 vCPUs, summing to 53 s.", "r²SCAN+rVV10 relaxation, 2 runs (64 atoms, 10 steps): 15 s (16 k-points) and 46 s (12 k-points) on 16 vCPUs.", "r²SCAN+rVV10 single point with band energies, 3 runs (64 atoms, 24 k-points): from 16 s (bands at 71 k-points) to 31 s (bands at 22 k-points) on 16 vCPUs, summing to 70 s.", "Together these used 51 vCPU-minutes."]}}